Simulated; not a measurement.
{"formula": "MgBrCl", "space_group": "C2/m", "property": "relaxed structure and formation energy", "method": {"name": "r²SCAN+rVV10", "program": "dft", "known_error": "On layered crystals in our tests, it missed measured formation enthalpies by 0.08 eV per atom and volumes by 1.9% on average. Its competing phases and elements may have used any of our builds. Put on one zero, their energies agreed within 0.13 meV per atom in nine of ten, but about one magnetic run in fifty ended in another state."}, "notes": ["A learned potential took the relaxation's first steps, and DFT finished it. No distortion of lower symmetry was looked for, except any that an order of spins or orbitals brings, so the crystal may be unstable against one.", "The hull is built from a list of measured and predicted phases of these elements, in the same method. Most of those were relaxed by a learned potential and then loosely by DFT, which in a few left the potential's cell as it was.", "The formation energy is relative to hcp Mg, solid Br₂ and Cl₂ molecules.", "The gap of a halide in r²SCAN+rVV10 is typically 25 to 35% too narrow, by our tests."], "caution": "Some of these results are doubtful; see the notes after them.", "structure": {"cell": {"a": 13.596, "b": 3.734, "c": 6.438, "beta": 116.37}, "sites": [["Mg", "4i", 0.2502, 0, 0.2443], ["Br", "4i", 0.3756, 0, 0.6997], ["Cl", "4i", 0.1403, 0, 0.8123]], "relaxed_in": "r²SCAN+rVV10", "before_relaxation": {"source": "a calculated one from the Alexandria database", "space_group": "C2/m", "cell": {"a": 15.193, "b": 3.779, "c": 6.531, "beta": 112.81}, "sites": [["Mg", "4i", 0.2501, 0, 0.2441], ["Br", "4i", 0.3601, 0, 0.6814], ["Cl", "4i", 0.1543, 0, 0.8293]]}}, "values": {"formation_energy_eV_per_atom": -1.965, "energy_above_hull_meV_per_atom": 4, "cohesive_energy_eV_per_atom": 3.5, "band_gap_eV": 5.55, "gap_is_direct": true, "least_direct_gap_eV": 5.55, "density_g_per_cm3": 3.17, "volume_Å3_per_atom": 24.4, "magnetic_order": "none", "dimensions_of_bonding": 2, "is_polar": false, "nearest_neighbours_Å": {"Mg–Cl": 2.51, "Mg–Br": 2.66}, "neighbours": {"Mg": "3 Cl at 2.51 Å and 3 Br at 2.66 Å [MgCl₃Br₃ octahedron, angles 86 to 96°]", "Br": "3 Mg at 2.66 Å", "Cl": "3 Mg at 2.51 Å"}, "shortest_distances_of_other_pairs_Å": {"Mg–Mg": 3.66}, "lowest_mixture_of_other_formulas": [{"formula": "MgBr2", "space_group": "P-3m1", "share_of_atoms": 0.5, "formation_energy_eV_per_atom": -1.71, "structure_is_from": "the Materials Project"}, {"formula": "MgCl2", "space_group": "R-3m", "share_of_atoms": 0.5, "formation_energy_eV_per_atom": -2.229, "structure_is_from": "the Materials Project"}], "energy_above_that_mixture_meV_per_atom": 4}, "notes_on_the_results": {"notes": ["Through its 3 Br and 3 Cl, Mg shares edges with 6 Mg.", "The strongest bonds, judged by their lengths, form layers, and the shortest contact between those is Br–Cl at 3.83 Å.", "Another structure of this formula, one built by analogy with a form of BaBrCl, in space group Pnma, lies 2 meV per atom above the crystal, which counts as a tie, and has nearly the same volume.", "No moments survive from a start with parallel spins.", "The band gap is direct, at Γ. The valence bands are as high at a point near k = (0, 0.1, 0), to within 0.01 eV. Here k is in the reciprocal axes of the conventional cell."]}, "run_times": {"relaxation_and_ground_state": ["The learned potential PET-MAD, first guess at the structure, which DFT may not use (6 atoms): 9 s on 4 vCPUs (AMD EPYC).", "r²SCAN+rVV10 single point (6 atoms, 60 k-points, spin-polarised): 9 s on 4 vCPUs (Intel Xeon).", "r²SCAN+rVV10 relaxation, 2 runs (6 atoms, 60 k-points): 9 s (2 steps) and 15 s (7 steps) on 4 vCPUs (Intel Xeon).", "r²SCAN+rVV10 relaxation (6 atoms, 288 k-points, 2 steps): 9 s on 16 vCPUs (Intel Xeon).", "r²SCAN+rVV10 single point with band energies, 4 runs (6 atoms, 60 k-points): from 8 s (bands at 10 k-points) to 17 s (bands at 112 k-points) on 4 vCPUs (Intel Xeon), summing to 42 s.", "Together these used 8.0 vCPU-minutes."]}}